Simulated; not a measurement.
{"formula": "Ba2Pt8P", "space_group": "Amm2", "property": "electric field gradients and quadrupole couplings", "method": {"name": "r²SCAN", "program": "dft", "known_error": "In our tests on 74 crystals, 83 quadrupole couplings of various elements lay typically 10% from the measured ones, and within 25% four times in five, though small ones can be far off."}, "notes": ["The gradients are for atoms at rest. Vzz is the tensor's principal value of largest size. A coupling is the size of eQVzz/h, for the isotope's tabulated quadrupole moment Q (Stone, IAEA, INDC(NDS)-0833, 2021). A site's number counts its element's sites in the structure's order.", "Spin–orbit coupling is left out, which can move the gradients at and beside Pt. In our tests it moved some heavy elements' by next to nothing, and Bi's in Bi₂Se₃ by over half."], "caution": "Some of these results are doubtful; see the notes after them.", "values": {"sites": {"Ba": {"Vzz_1e21_V_per_m2": 5.08, "asymmetry": 0.7, "Vzz_axis": "along a", "isotope": "137Ba", "quadrupole_coupling_size_MHz": 29.0, "highest_NQR_line_MHz": 15.6}, "Pt1": {"Vzz_1e21_V_per_m2": null}, "Pt2": {"Vzz_1e21_V_per_m2": null}, "Pt3": {"Vzz_1e21_V_per_m2": null}, "Pt4": {"Vzz_1e21_V_per_m2": null}, "Pt5": {"Vzz_1e21_V_per_m2": null}, "P": {"Vzz_1e21_V_per_m2": 2.65, "asymmetry": 0.33}}}, "structure": {"cell": {"a": 4.246, "b": 18.145, "c": 5.547}, "sites": [["Ba", "4d", 0, 0.1219, 0], ["Pt", "2a", 0, 0, 0.4893], ["Pt", "2b", 0.5, 0, 0.8778], ["Pt", "4d", 0, 0.2007, 0.4997], ["Pt", "4e", 0.5, 0.1092, 0.4974], ["Pt", "4e", 0.5, 0.2491, 0.7518], ["P", "2b", 0.5, 0, 0.2889]], "relaxed_in": "r²SCAN", "starting_structure": "a calculated one, made by putting other elements into a structure from the Materials Project or the Crystallography Open Database and relaxing it with the learned potential PET-OMat"}, "ground_state": {"method": "r²SCAN", "program": "dft", "energy_above_hull_meV_per_atom": 0, "magnetic_order": "none"}, "notes_on_the_results": {"notes": ["In 10²¹ V/m², Vzz comes out as +13.5 (asymmetry 0.71) at Pt1, −23.1 (asymmetry 0.38) at Pt2, −22.5 (asymmetry 0.32) at Pt3, +14.9 (asymmetry 0.45) at Pt4 and +17.9 (asymmetry 0.93) at Pt5. That isn't given as a value, since it's what is left of large parts that cancel, on which our codes have disagreed.", "At P, a coarser mesh of k-points may change the gradient by up to a quarter, or by 0.04 × 10²¹ V/m² where it is small.", "Where the asymmetry is near 1, Vzz's sign and axis say little."]}, "run_times": {"this_property": ["r²SCAN single point with electric field gradients (11 atoms, 936 k-points): 31 s on 16 vCPUs (AMD EPYC).", "r²SCAN single point with electric field gradients (11 atoms, 432 k-points): 62 s on 4 vCPUs (AMD EPYC).", "Together these used 12 vCPU-minutes."]}}